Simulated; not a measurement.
{"formula": "Fe2RhPd5", "space_group": "Pbam", "property": "orbital make-up of the electronic states", "method": {"name": "r²SCAN, with Löwdin's projections of the states", "program": "our DFT code", "known_error": "In our tests on 61 crystals, our DFT code and VASP agreed within 0.05 eV on a centre and 1 point on a share nine times in ten, but another choice of orbitals often changes a share by 10 to 60% of itself, and typically moves a centre by 0.1 eV, or by 0.3 for an early metal's d and 0.7 for a metal's p."}, "notes": ["Our DFT code projects the states on free atoms' orbitals, made orthogonal by Löwdin's method, and our own script averages over energy, so counts and shares are approximate.", "A shell's centre is the mean energy of the middle 80% of its filled states, over all its element's atoms, and its marks are the means around their 10% and 90% points. Its count includes its share of the bonds, so a formally empty shell has one too.", "Energies are from the Fermi level, and states are counted down to −12 eV. A shell may have gaps between its marks, so its centre is a mean and needn't be a level. Weight in a distant band can pull a mark far out, and the centre too.", "Densities of states are of both spins, and are converged to about 5%, except beside narrow peaks and in dips. Those at the Fermi level are averaged over about 0.1 eV, so beside a steep edge they take in its tail.", "The rest of the states lies in shells that aren't named, such as most elements' outer s, or in no orbital, as between the atoms. Most metals' empty p shells aren't projected on, so their neighbours' counts and shares take in part of that weight.", "The remaining notes are on the crystal's structure and ground state.", "r²SCAN puts the magnetic metals Cr, Fe and Co too low in energy beside many of their compounds, so one that has been made can seem unstable, most of all where that element is among its competing phases.", "r²SCAN can give a metal moments that are too large, or that the real one lacks, and can choose the wrong order."], "caution": "The crystal's structure or ground state is in some doubt; see the notes after the results.", "structure": {"cell": {"a": 5.464, "b": 10.92, "c": 3.824}, "sites": [["Fe", "4g", 0.2397, 0.1221, 0], ["Rh", "2b", 0, 0, 0.5], ["Pd", "2d", 0, 0.5, 0.5], ["Pd", "4g", 0.2458, 0.3757, 0], ["Pd", "4h", 0.0079, 0.7506, 0.5]], "relaxed_in": "r²SCAN", "starting_structure": "a calculated one from the Alexandria database"}, "values": {"filled_shells": {"Fe 3d": {"electrons_per_atom": 6.4, "centre_eV": -3.93, "lower_mark_eV": -5.5, "upper_mark_eV": -1.2}, "Rh 4d": {"electrons_per_atom": 8.3, "centre_eV": -2.44, "lower_mark_eV": -5.0, "upper_mark_eV": -0.6}, "Pd 4d": {"electrons_per_atom": 9.3, "centre_eV": -3.1, "lower_mark_eV": -5.2, "upper_mark_eV": -1.1}}, "states_at_the_fermi_level_per_eV_per_atom": 0.57, "mean_states_per_eV_per_atom_in_ranges_from_the_fermi_level": {"−1.5 to 0 eV": 1.13, "−0.3 to 0 eV": 0.63, "0 to 0.3 eV": 0.56, "0 to 1.5 eV": 0.92}, "shares_at_the_fermi_level_percent": {"Pd 4d": 50, "Fe 3d": 18, "Rh 4d": 16, "the rest": 16}, "states_at_the_fermi_level_per_eV_per_atom_of_its_element": {"Fe 3d": 0.4, "Rh 4d": 0.75, "Pd 4d": 0.46}}, "ground_state": {"method": "r²SCAN", "program": "our DFT code", "energy_above_hull_meV_per_atom": 31, "magnetic_order": "ferromagnetic"}, "notes_on_the_results": {"notes": ["Within 1.5 eV of the Fermi level the density of states, per eV and atom and averaged over about 0.1 eV, is highest (1.88) at the lower end of that range. Within 1.5 eV of the Fermi level it is lowest (0.49) at the upper end of that range.", "The remaining notes are on the crystal's structure and ground state.", "The ground state leaves out spin–orbit coupling, which is strong on Rh, and can change or remove the moments, and with them the order and any gap."]}, "run_times": {"this_property": ["Our DFT code, r²SCAN single point with density of states (16 atoms, 252 k-points, 1,224-point k-mesh for the density of states, spin-polarised): 4.0 min on 16 vCPUs (Intel Xeon)."]}}